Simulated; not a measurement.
{"formula": "ThSe3", "space_group": "P2_1/m", "property": "band gap", "method": {"name": "HSE06, without phonons or spin–orbit coupling, but for the values that name the coupling", "program": "dft", "known_error": "In our tests on 150 semiconductors to which it gave 1 to 4 eV, HSE06 missed the measured gap by 0.3 eV on average, and was up to about 1 eV too narrow in ionic ones."}, "notes": ["The change that spin–orbit coupling makes to the gap is from HSE06 made self-consistent with it.", "In our tests on 16 gaps under 4 eV, HSE06 with the coupling was 0.2 eV narrower than measured on average, and it can be 1 eV narrower in an ionic crystal.", "Coordinates of k are in the reciprocal axes of the conventional cell."], "structure": {"cell": {"a": 5.746, "b": 4.239, "c": 9.624, "beta": 97.33}, "sites": [["Th", "2e", 0.2161, 0.25, 0.3412], ["Se", "2e", 0.0355, 0.25, 0.8334], ["Se", "2e", 0.6255, 0.25, 0.8437], ["Se", "2e", 0.736, 0.25, 0.4388]], "relaxed_in": "r²SCAN+rVV10", "starting_structure": "a calculated one from the Materials Project"}, "values": {"band_gap_eV": 2.11, "gap_type": "direct", "valence_top_at": "zone-boundary point k = (0.5, 0, 0)", "conduction_bottom_at": "zone-boundary point k = (0.5, 0, 0)", "least_direct_gap_eV": 2.11, "band_gap_with_spin_orbit_eV": 2.05, "least_direct_gap_with_spin_orbit_eV": 2.05}, "ground_state": {"method": "r²SCAN+rVV10", "program": "dft", "energy_above_hull_meV_per_atom": 6, "band_gap_eV": 1.48, "band_gap_with_spin_orbit_eV": 1.42, "magnetic_order": "none"}, "run_times": {"this_property": ["HSE06 single point with band energies, 2 runs (8 atoms): 20 s (18 k-points, bands at 2 k-points) and 35 s (72 k-points, bands at 6 k-points) on 16 vCPUs (AMD EPYC).", "HSE06+SOC single point with band energies (8 atoms, 18 k-points, bands at 2 k-points): 1.8 min on 16 vCPUs (AMD EPYC).", "Together these used 43 vCPU-minutes."]}}